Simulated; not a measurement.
{"what": "The least recoil energy that knocks TiF off a surface, as in sputtering and in the ion step of plasma atomic layer etching", "surface": "bare TiN(100), then modified (N replaced by 3 F: 1 in the cell, or 1.4 per nm²)", "kick": "It's given to the group TiF, led by its Ti, with ligands that it shared with its neighbours, along the outward normal. All its atoms get the same velocity, whereas a real collision usually hits one. Of a recoil of the Ti alone, only 72% would be the motion of the group as a whole, so its threshold could be quite different.", "series": "Other records change the material, its ending, the modifier, its coverage, the kicked atoms or the angle.", "method": "Born–Oppenheimer molecular dynamics in plane-wave PAW DFT, with r²SCAN in VASP, a cutoff of 400 eV and no dipole correction. It has a shifted 2×2 mesh, Gaussian smearing of 0.2 eV, whose free energy it follows, and the PAW files F, N and Ti_pv.", "search": "The kicked atoms are given one common velocity, and the rest start still, at 0 K. Velocity Verlet moves them on VASP's forces, with no thermostat and a time step that keeps each move under about 0.1 Å. As bonds stretch, the electrons are solved again from spin-polarised starts, and a lower state is taken. A trial near the threshold then goes back to about where that state became the lower. The energy that it still gains is added to the outward motion of the kicked atoms and their ligands. A trial ends once the leading atom has turned back, or has come clear, with whatever it carries, by 2.5 Å more than the covalent radii's sum and at least 4 Å, or by 0.8 Å less once it's over the whole slab and pulled by under 0.2 eV/Å. One that does neither in 1.6 ps or 700 steps, or that nears the slab's next image, counts as not leaving. One that is clear counts as leaving if it has energy to spare. That is its kinetic energy along the normal, less the binding that remains and the numerical drift of the total energy, of which a hot molecule, or one with atoms that weren't kicked, is charged only its rise's share. The binding comes from the slab and the fragment calculated apart, each neutral and as it stands. Kicks are tried until one that takes it off and one that doesn't lie within 6%. That assumes that a stronger kick never does less, which can fail where the atom runs into others or can take them with it. Where that seemed likely, a weaker kick was tried too.", "limits": "This is one site and one direction, and counts only the first flight. What leaves is taken to be neutral, and the electrons stay in their lowest state that was found. Their total spin is free to change, which a real flight may be too quick for, and would then cost more. There are no vibrations, which would spread the threshold, and no spin–orbit coupling, which would lower it for a heavy open-shell atom. It isn't the ion energy at which sputtering begins, since an ion passes on only part of its energy, and that has to be turned outwards.", "check_against_measurements": "Three thresholds in r²SCAN were checked against electron-beam damage. A threshold's largest part is the energy to free an atom, which was checked by 24 elements' cohesive energies, without zero-point or spin–orbit terms. In r²SCAN those are a mean of 0.36 eV (6%) off, and the differences between elements 0.51 eV (25%), of which 94% have the right sign. The three thresholds meet the marks that were set beforehand, and those differences miss theirs, of 20%. Neither check has a surface of this sort, so it's unchecked.", "slab": "Ti₃₂F₃N₃₁, over 71 Å². The slab was cut from the bulk crystal, with 4 atomic layers. The lowest 2 are held at the bulk's places. The modified layer is the lowest, in r²SCAN+rVV10 in our DFT code, of those that learned potentials proposed after 5,256 trial structures. A plasma leaves a layer that is less ordered, and often thicker. Its lattice is r²SCAN+rVV10's, from our DFT code. Its free atoms were relaxed in r²SCAN in VASP, to a largest force of 0.04 eV/Å.", "threshold_in_r²SCAN": {"eV": 11.2, "between_eV": [10.89, 11.49], "found": "as the middle of those two kicks, to within 2.7%", "the_Ti_leaves_just_above_it_as": "TiF", "ratio_to_the_frozen_removal_energy": 1.19}, "the_kicked_atoms": {"about": "In r²SCAN, before the kick. Bonds are judged by distance, up to 1.25 times the covalent radii's sum, but none is counted between a compound's cations, and only one for an H on a non-metal. Bader's charges scatter by about 0.1 e between like atoms.", "kicked_mass_Da": 66.9, "depth_of_the_Ti_under_the_highest_atom_Å": 2.04, "bonds_to_the_rest_Å": {"Ti–N": [1.94, 2.04, 2.1, 2.1], "F–Ti": [2.25, 2.3, 2.3, 2.3]}, "bonds_within_the_group_Å": {"Ti–F": [2.3]}, "Bader_charges_e": {"the_kicked_Ti": 1.74, "the_whole_group": 0.88, "mean_of_the_atoms_that_hold_it": {"N": -1.72, "Ti": 1.85}}}, "frozen_removal_energy": {"about": "The energy to take the kicked atoms far away with every atom frozen, theirs and the slab's, as single points on the r²SCAN structure. The slab and the free atoms are each neutral, and each the lowest that a few starting spins led to. The other methods start from r²SCAN's electronic states, and only rVV10 has long-range dispersion. Nothing relaxes, so it's more than a desorption energy.", "eV": {"r²SCAN": 9.44, "r²SCAN+rVV10": 9.85, "PBEsol": 10.5, "RPBE": 8.11}, "the_methods": "agree that it costs energy", "spread_eV": 2.38, "spread_%_of_r²SCAN's": 25.2, "moments_in_r²SCAN_μB": {"free TiF": 3, "the slab that is left": 0.06}}, "trials_in_r²SCAN": [{"kick_eV": 10.89, "outcome": "the Ti turned back", "after_fs": 463, "steps_calculated": 183, "highest_rise_of_the_group's_centre_Å": 5.08, "gained_by_changes_of_spin_state_eV": 0.3, "drift_of_the_total_energy_%_of_the_kick": 0.9}, {"kick_eV": 11.49, "outcome": "TiF leaves", "after_fs": 234, "steps_calculated": 97, "highest_rise_of_the_group's_centre_Å": 5.23, "kinetic_energy_along_the_normal_eV": 0.59, "binding_that_remains_eV": 0.2, "spare_eV": 0.34, "gained_by_changes_of_spin_state_eV": 0.01, "drift_of_the_total_energy_%_of_the_kick": 0.6}, {"kick_eV": 11.56, "outcome": "TiF leaves", "after_fs": 227, "steps_calculated": 94, "highest_rise_of_the_group's_centre_Å": 5.21, "kinetic_energy_along_the_normal_eV": 0.67, "binding_that_remains_eV": 0.21, "spare_eV": 0.37, "gained_by_changes_of_spin_state_eV": 0.25, "drift_of_the_total_energy_%_of_the_kick": 1.2}, {"kick_eV": 12.28, "outcome": "TiF leaves", "after_fs": 190, "steps_calculated": 79, "highest_rise_of_the_group's_centre_Å": 5.14, "kinetic_energy_along_the_normal_eV": 1.19, "binding_that_remains_eV": 0.03, "spare_eV": 1.15, "gained_by_changes_of_spin_state_eV": 0.17, "drift_of_the_total_energy_%_of_the_kick": 0.1}, {"kick_eV": 13.52, "outcome": "TiF leaves", "after_fs": 175, "steps_calculated": 79, "highest_rise_of_the_group's_centre_Å": 5.66, "kinetic_energy_along_the_normal_eV": 2.08, "binding_that_remains_eV": -0.07, "spare_eV": 2.04, "gained_by_changes_of_spin_state_eV": 0.3, "drift_of_the_total_energy_%_of_the_kick": 1.1}], "the_slowest_flight_that_left": {"about": "In r²SCAN, after the kick of 11.49 eV. The rise, the kinetic energy and the pull are along the normal, for the centre of mass of the kicked atoms with any ligands that hung on them, less any that have broken away. Their moment is that within the PAW spheres, which hold only part of it.", "columns": ["fs", "rise_Å", "kinetic_energy_eV", "the_cell's_potential_energy_eV", "pull_back_eV_per_Å", "moment_μB"], "rows": [[9.27, 0.52, 9.99, 1.48, 4.41, 0.0], [19.64, 1.05, 7.85, 3.32, 5.18, 1.22], [31.13, 1.54, 5.08, 5.09, 5.58, 1.62], [47.37, 2.07, 2.64, 6.34, 3.38, 1.93], [66.86, 2.54, 1.62, 7.73, 1.05, 1.98], [92.13, 3.05, 1.28, 8.95, 0.36, 2.04], [117.39, 3.51, 0.99, 8.93, 0.67, 2.01], [151.07, 4.04, 0.8, 8.71, 0.15, 1.93], [183.59, 4.53, 0.75, 8.05, 0.15, 1.92], [218.66, 5.02, 0.64, 8.16, 0.29, 2.0]], "hardest_pull_eV_per_Å": 5.78, "at_a_rise_of_Å": 1.3, "as_TiF_comes_clear": {"angle_from_the_normal_deg": 1, "kinetic_energy_of_its_sideways_motion_eV": 0.0, "kinetic_energy_of_its_rotation_and_vibration_eV": 1.32, "kinetic_energy_of_the_slab_eV": 1.6, "largest_move_of_an_atom_of_the_slab_Å": 0.62}}, "tests_of_the_method": {"The frozen removal energy in r²SCAN on a shifted 4×4 mesh": {"eV": 9.61, "difference_eV": 0.16, "difference_%": 1.7}}, "structure": {"about": "In Å, with atoms counted from 0.", "cell": [[8.449, 0.0, 0.0], [0.0, 8.449, 0.0], [0.0, 0.0, 22.3]], "symbols": ["Ti", "Ti", "Ti", "Ti", "Ti", "Ti", "Ti", "Ti", "N", "N", "N", "N", "N", "N", "N", "N", "Ti", "Ti", "Ti", "Ti", "Ti", "Ti", "Ti", "Ti", "N", "N", "N", "N", "N", "N", "N", "N", "Ti", "Ti", "Ti", "Ti", "Ti", "Ti", "Ti", "Ti", "N", "N", "N", "N", "N", "N", "N", "N", "Ti", "Ti", "Ti", "Ti", "Ti", "Ti", "Ti", "Ti", "N", "N", "N", "N", "N", "N", "N", "F", "F", "F"], "positions": [[2.112, 4.224, 2.0], [4.224, 6.336, 2.0], [2.112, 0.0, 2.0], [4.224, 2.112, 2.0], [6.336, 4.224, 2.0], [0.0, 6.336, 2.0], [6.336, 0.0, 2.0], [0.0, 2.112, 2.0], [4.224, 4.224, 2.0], [6.336, 6.336, 2.0], [4.224, 0.0, 2.0], [6.336, 2.112, 2.0], [0.0, 4.224, 2.0], [2.112, 6.336, 2.0], [0.0, 0.0, 2.0], [2.112, 2.112, 2.0], [4.224, 4.224, 4.112], [6.336, 6.336, 4.112], [4.224, 0.0, 4.112], [6.336, 2.112, 4.112], [0.0, 4.224, 4.112], [2.112, 6.336, 4.112], [0.0, 0.0, 4.112], [2.112, 2.112, 4.112], [6.336, 4.224, 4.112], [0.0, 6.336, 4.112], [6.336, 0.0, 4.112], [0.0, 2.112, 4.112], [2.112, 4.224, 4.112], [4.224, 6.336, 4.112], [2.112, 0.0, 4.112], [4.224, 2.112, 4.112], [6.388, 4.246, 6.275], [0.0, 6.337, 6.084], [6.388, -0.022, 6.275], [0.0, 2.112, 6.284], [2.061, 4.246, 6.275], [4.224, 6.337, 6.34], [2.061, -0.022, 6.275], [4.224, 2.112, 6.254], [0.0, 4.245, 6.328], [2.091, 6.337, 6.286], [0.0, -0.02, 6.328], [2.12, 2.112, 6.253], [4.224, 4.215, 6.262], [6.358, 6.337, 6.287], [4.224, 0.01, 6.262], [6.329, 2.112, 6.253], [0.0, 4.045, 8.563], [2.298, 6.337, 8.314], [0.0, 0.179, 8.563], [2.138, 2.112, 8.279], [4.224, 4.195, 8.273], [6.151, 6.337, 8.314], [4.224, 0.029, 8.273], [6.311, 2.112, 8.279], [2.111, 4.242, 8.4], [4.224, 6.337, 8.522], [2.111, -0.018, 8.4], [4.224, 2.112, 8.416], [6.338, 4.242, 8.399], [6.338, -0.018, 8.399], [0.0, 2.112, 8.487], [-0.002, -0.236, 10.349], [0.0, 6.337, 8.338], [-0.002, 4.461, 10.349]], "held_atoms": [0, 1, 2, 3, 4, 5, 6, 7, 8, 9, 10, 11, 12, 13, 14, 15, 16, 17, 18, 19, 20, 21, 22, 23, 24, 25, 26, 27, 28, 29, 30, 31], "kicked_atoms": [49, 64], "direction_of_the_kick": [0, 0, 1], "moves_of_over_0.2_Å_by_the_end_of_the_trial_at_11.49_eV": {"Ti 33": [0.12, 0.0, 0.25], "Ti 48": [0.16, 0.15, -0.15], "Ti 49": [-1.51, -0.02, 5.32], "Ti 50": [0.16, -0.15, -0.15], "N 57": [0.27, 0.0, -0.33], "F 63": [-0.24, -0.47, -0.32], "F 64": [2.72, -0.01, 5.0], "F 65": [-0.24, 0.47, -0.32]}}, "run_times": ["r²SCAN relaxation in VASP (66 atoms): 1,755 s on 32 vCPUs (Intel Xeon).", "single point in VASP (r²SCAN), 8 runs (64 to 66 atoms): 322 to 818 s each on 32 vCPUs (AMD EPYC, Intel Xeon).", "single points of a free atom or molecule in VASP, in several spin states (r²SCAN), 5 runs (2 atoms): 163 to 485 s each on 16 vCPUs (AMD EPYC, Intel Xeon).", "a leg of a r²SCAN trajectory in VASP, 28 runs (66 atoms): 1,950 to 10,301 s each on 32 vCPUs (AMD EPYC, Intel Xeon).", "single points in VASP (r²SCAN, r²SCAN+rVV10, PBEsol, RPBE), 2 runs (64 to 66 atoms): 213 to 388 s each on 32 vCPUs (AMD EPYC, Intel Xeon).", "single points of a free atom or molecule in VASP, in several spin states (r²SCAN, r²SCAN+rVV10, PBEsol, RPBE) (2 atoms): 289 s on 16 vCPUs (AMD EPYC).", "r²SCAN single point in VASP, with Bader's charges by critic2 (66 atoms): 209 s on 32 vCPUs (Intel Xeon)."]}